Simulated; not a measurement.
{"formula": "TiMo3N4", "space_group": "Pm-3m", "property": "optical response and colour of a metal", "method": {"name": "r²SCAN", "program": "dft", "known_error": "In our tests on 21 metals, its reflectance near 633 nm missed the measured one by 4 percentage points in the median, but by 19 to 28 in copper, TiN and AuAl₂, and in an earlier test by 38 in VN."}, "notes": ["The spectrum is that of independent particles, without local fields or spin–orbit coupling. The free electrons' damping isn't calculated, but taken as 0.1 eV. The transitions between bands are smeared by 0.1 eV, and their lifetimes, which would smooth peaks and dips, are left out.", "A reflectance is a flat surface's at normal incidence, and the colour is that of its mirror reflection in daylight. They and ε are means over polarisations. The film is free-standing and has that mean ε, and the sunlight is AM1.5G. The sphere is far smaller than the wavelength, and a value for a range is a mean over photon energy.", "These are the figures of the magnetic order that is given, and can change much with that order. The plasma energy and colour can be far off if the moments are false. Its magnetic order, with its orbitals, has less symmetry than the structure, and so adds to any difference between polarisations. Domains, or warmth, would average that part out.", "The lowest plasmon is taken as the first energy at which ε₁ rises through zero with an ε₂ under 2, or under 5 if that zero is sharp. The strongest peak of energy loss can lie far higher. Over 8 eV ε₁ often grazes zero, so the plasmon can be many eV wide, and another zero could have counted. Its energy hasn't been tested against measurement."], "caution": "The crystal's structure or ground state is in some doubt; see the notes after the results.", "structure": {"cell": {"a": 4.32}, "sites": [["Ti", "1a", 0, 0, 0], ["Mo", "3c", 0, 0.5, 0.5], ["N", "1b", 0.5, 0.5, 0.5], ["N", "3d", 0.5, 0, 0]], "relaxed_in": "r²SCAN", "starting_structure": "an ordered model of a disordered alloy, made by putting other elements into a structure from the Materials Project or the Crystallography Open Database and relaxing it with the learned potential PET-OMat"}, "values": {"unscreened_plasma_energy_of_free_electrons_eV": 6.11, "polarisation_of_plasmon_and_onset": "in the direction in which the crystal conducts best", "lowest_plasmon_eV": 12.61, "interband_onset_eV": null, "reflectance_percent": {"450 nm": 69, "550 nm": 75, "633 nm": 78, "650 nm": 78}, "permittivity_at_633_nm": {"ε1": -22, "ε2": 19}, "interband_ε2": {"0.5 eV": 97, "0.75 eV": 47, "1 eV": 59, "1.25 eV": 53, "1.5 eV": 42, "2 eV": 17, "3 eV": 5.8, "5 eV": 7.7}, "plasmonic_quality_−ε1/ε2_at_633_nm": 1.2, "colour_CIELAB": {"L*": 90, "a*": -1, "b*": 5, "C*": 5}, "sunlight_absorbed_by_an_opaque_piece_percent": 25, "daylight_through_a_10_nm_film_percent": 23, "width_of_hyperbolic_range_eV": null, "absorption_of_a_small_sphere_in_water_um2_per_um3": {"400 to 700 nm": 19, "700 to 1350 nm": 2.4}, "mean_interband_ε2_from_800_to_2500_nm": 55}, "ground_state": {"method": "r²SCAN", "program": "dft", "energy_above_hull_meV_per_atom": 311, "magnetic_order": "ferrimagnetic"}, "notes_on_the_results": {"notes": ["The free electrons' plasma energy is 6.11 eV (6.4 along a, 6.4 along b and 5.4 along c). The plasmon is given for light polarised in the direction in which the crystal conducts best. That polarisation's ε₁ first rises through zero at 3.90 eV, but with an ε₂ of 5.8 that is too damped to count as a plasmon. The lowest zero that is sharp, or has little loss, is the plasmon at 12.61 eV.", "Up to 8 eV, the mean ε₂ of the transitions between bands has a local peak of 7.7 at 5.0 eV. For light polarised in the direction in which the crystal conducts best, the ε₂ of the transitions between bands is already over 1 at 0.3 eV, the lowest energy that is looked at, so no onset is given. A clear window, in which it stays under 1 just above the plasmon, is looked for only where the plasmon lies under 5 eV.", "Between 0.5 and 5 eV, a small sphere of it in water absorbs with its most prominent peak at 3.34 eV, where its cross-section for each volume is 70 μm² per μm³ and ε is −2.6 + 5.0i for the polarisation that absorbs most. The sphere's plasmon needs ε₁ near −3.5 and a small ε₂.", "From 0.71 eV to 0.99 eV, ε₁ is negative for one polarisation and positive for another, and that is the widest of several such stretches. But to count as hyperbolic it has to be larger in size than ε₂ in both, and no such range is 0.05 eV wide. Within that stretch it comes nearest at 0.84 eV, where ε is −52 + 49i along a and 20 + 67i along c.", "The order of its spins splits polarisations that the structure makes alike, so its contrast between polarisations and any hyperbolic range may owe something to that order, and aren't given as values.", "The remaining notes are on the crystal's structure and ground state.", "Only some starts reach its moments, and DFT often gives such a metal moments that the real one lacks, so this one's may not be real."]}, "run_times": {"this_property": ["r²SCAN single point with independent-particle optics (8 atoms, 1,024 k-points, 48 empty bands, spin-polarised): 25 min on 4 vCPUs (AMD EPYC)."]}}